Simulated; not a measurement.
{"formula": "Ba3Cu3Si2", "space_group": "R-3m", "property": "orbital make-up of the electronic states", "method": {"name": "r²SCAN, with Löwdin's projections of the states", "program": "our DFT code", "known_error": "In our tests on 61 crystals, our DFT code and VASP agreed within 0.05 eV on a centre and 1 point on a share nine times in ten, but another choice of orbitals often changes a share by 10 to 60% of itself, and typically moves a centre by 0.1 eV, or by 0.3 for an early metal's d and 0.7 for a metal's p."}, "notes": ["Our DFT code projects the states on free atoms' orbitals, made orthogonal by Löwdin's method, and our own script averages over energy, so counts and shares are approximate.", "A shell's centre is the mean energy of the middle 80% of its filled states, over all its element's atoms, and its marks are the means around their 10% and 90% points. Its count includes its share of the bonds, so a formally empty shell has one too.", "Energies are from the Fermi level, and states are counted down to −12 eV, or −17 for Ba 5p and Si 3p. A shell may have gaps between its marks, so its centre is a mean and needn't be a level. Weight in a distant band can pull a mark far out, and the centre too.", "Densities of states are of both spins, and are converged to about 5%, except beside narrow peaks and in dips. Those at the Fermi level are averaged over about 0.1 eV, so beside a steep edge they take in its tail.", "The rest of the states lies in shells that aren't named, such as most elements' outer s, or in no orbital, as between the atoms. Most metals' empty p shells aren't projected on, so their neighbours' counts and shares take in part of that weight.", "The empty d shell of Ba is projected on for the shares, and not for the counts.", "The d shell of Ba is wide enough to take in part of the neighbours' states, so its weight at the Fermi level can be too high.", "These states are calculated without spin–orbit coupling, which would split Ba 5p."], "structure": {"cell": {"a": 5.808, "c": 20.339}, "sites": [["Ba", "3a", 0, 0, 0], ["Ba", "6c", 0, 0, 0.4139], ["Cu", "9d", 0.5, 0, 0.5], ["Si", "6c", 0, 0, 0.248]], "relaxed_in": "r²SCAN", "starting_structure": "a calculated one, made by putting other elements into a structure from the Materials Project or the Crystallography Open Database and relaxing it with the learned potential PET-OMat"}, "values": {"filled_shells": {"Ba 5p": {"electrons_per_atom": 6.0, "centre_eV": -14.34, "lower_mark_eV": -15.1, "upper_mark_eV": -13.6}, "Cu 3d": {"electrons_per_atom": 9.8, "centre_eV": -3.19, "lower_mark_eV": -4.0, "upper_mark_eV": -2.4}, "Si 3p": {"electrons_per_atom": 4.0, "centre_eV": -2.35, "lower_mark_eV": -4.7, "upper_mark_eV": -1.0}}, "states_at_the_fermi_level_per_eV_per_atom": 0.42, "mean_states_per_eV_per_atom_in_ranges_from_the_fermi_level": {"−1.5 to 0 eV": 0.51, "−0.3 to 0 eV": 0.31, "0 to 0.3 eV": 0.5, "0 to 1.5 eV": 0.68}, "shares_at_the_fermi_level_percent": {"Ba 5d": 67, "Si 3p": 8, "Cu 3d": 5, "the rest": 20}, "states_at_the_fermi_level_per_eV_per_atom_of_its_element": {"Ba 5d": 0.75, "Cu 3d": 0.054, "Si 3p": 0.14}}, "ground_state": {"method": "r²SCAN", "program": "our DFT code", "energy_above_hull_meV_per_atom": 23, "magnetic_order": "none"}, "notes_on_the_results": {"notes": ["Within 1.5 eV of the Fermi level the density of states, per eV and atom and averaged over about 0.1 eV, is highest (1.17) at +1.15 eV. It stays above half of that from +0.88 to +1.43 eV. Within 1.5 eV of the Fermi level it is lowest (0.077) at −0.55 eV."]}, "run_times": {"this_property": ["Our DFT code, r²SCAN single point with density of states, 2 runs (8 atoms, 7×7×7 k-mesh, 14×14×14 k-mesh for the density of states): 22 to 32 s each on 16 vCPUs (AMD EPYC).", "Of these, the runs added for the analysis of the shells (methods run: r²SCAN) used 8.5 vCPU-minutes.", "Of these, the runs added for the analysis of the Fermi level (methods run: r²SCAN) used 5.9 vCPU-minutes.", "A calculation may also rest on runs that weren't added for it."]}}